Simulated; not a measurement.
{"formula": "CrNi9Sb2", "space_group": "P4/mmm", "property": "electric field gradients and quadrupole couplings", "method": {"name": "r²SCAN", "program": "our DFT code", "known_error": "In our tests on 74 crystals, none a known magnet or with a U, 83 quadrupole couplings lay typically 10% from the measured ones, but small ones can be far off, and in four salts with nearly degenerate d orbitals Fe's Mössbauer splittings were mostly 1.6 to 3 times too large."}, "notes": ["The gradients are for atoms at rest. Vzz is the tensor's principal value of largest size. A coupling is the size of eQVzz/h, for the isotope's tabulated quadrupole moment Q (Stone, IAEA, INDC(NDS)-0833, 2021). A site's number counts its element's sites in the structure's order.", "Spin–orbit coupling is left out, which can move the gradients at and beside Sb. In our tests it moved some heavy elements' by next to nothing, and Bi's in Bi₂Se₃ by over half.", "The gradient at Ni1, Ni2, Ni3 and Ni4 is less sure than the known error says. In our repeats of gradients over 0.3 × 10²¹ V/m² that passed our other checks, our DFT code's and VASP's sizes differed by over a quarter at 17 of 48 sites of Ni and 12 of 44 of Ir, against 4% of all others.", "The gradients are those of the magnetic state, whose order, uneven filling of the orbitals or slight distortion can give a site a gradient or an asymmetry that the structure's symmetry forbids. Where it makes a site's atoms differ, the largest is given. An NQR line leaves out the hyperfine field of that order, which would split it.", "The remaining notes are on the crystal's structure and ground state.", "r²SCAN puts the magnetic metals Cr, Fe and Co too low in energy beside many of their compounds, so one that has been made can seem unstable, most of all where that element is among its competing phases.", "r²SCAN can give a metal moments that are too large, or that the real one lacks, and can choose the wrong order."], "caution": "Some of these results are doubtful; see the notes after them.", "values": {"sites": {"Cr": {"Vzz_1e21_V_per_m2": 1.08, "asymmetry": 0.0, "isotope": "53Cr", "quadrupole_coupling_size_MHz": 3.91, "highest_NQR_line_MHz": 1.95}, "Ni1": {"Vzz_1e21_V_per_m2": -2.9, "asymmetry": 0.0, "isotope": "61Ni", "quadrupole_coupling_size_MHz": 11.4, "highest_NQR_line_MHz": 5.68}, "Ni2": {"Vzz_1e21_V_per_m2": -5.27, "asymmetry": 0.01, "isotope": "61Ni", "quadrupole_coupling_size_MHz": 20.7, "highest_NQR_line_MHz": 10.3}, "Ni3": {"Vzz_1e21_V_per_m2": -5.43, "asymmetry": 0.0, "isotope": "61Ni", "quadrupole_coupling_size_MHz": 21.3, "highest_NQR_line_MHz": 10.6}, "Ni4": {"Vzz_1e21_V_per_m2": -3.51, "asymmetry": 0.33, "isotope": "61Ni", "quadrupole_coupling_size_MHz": 13.8, "highest_NQR_line_MHz": 7.0}, "Sb": {"Vzz_1e21_V_per_m2": 1.28, "asymmetry": 0.0, "Vzz_axis": "along c", "isotope": "121Sb", "quadrupole_coupling_size_MHz": 16.8, "highest_NQR_line_MHz": 5.04}}}, "structure": {"cell": {"a": 3.65, "c": 10.864}, "sites": [["Cr", "1a", 0, 0, 0], ["Ni", "1c", 0.5, 0.5, 0], ["Ni", "2e", 0, 0.5, 0.5], ["Ni", "2h", 0.5, 0.5, 0.3317], ["Ni", "4i", 0, 0.5, 0.1564], ["Sb", "2g", 0, 0, 0.3258]], "relaxed_in": "r²SCAN", "starting_structure": "a calculated one from the Alexandria database"}, "ground_state": {"method": "r²SCAN", "program": "our DFT code", "energy_above_hull_meV_per_atom": 37, "magnetic_order": "ferromagnetic"}, "notes_on_the_results": {"notes": ["By Löwdin's projections, Sb's p orbital along the axis of Vzz holds 1.21 electrons, and the two across it 1.21 each on average. These counts move charge from anions to cations, so they compare only between sites with like neighbours, and to about 0.03 electron. In our tests an imbalance of under 0.2 electron followed the gradient poorly.", "At Cr, Ni1, Ni2, Ni3 and Ni4, a coarser mesh of k-points may change the gradient by up to a quarter, or by 0.04 × 10²¹ V/m² where it is small."]}, "run_times": {"this_property": ["Our DFT code, r²SCAN single point with electric field gradients, 2 runs (12 atoms, spin-polarised): 37 s (588 k-points) and 71 s (1,296 k-points) on 16 vCPUs (AMD EPYC).", "Our DFT code, r²SCAN single point (12 atoms, 784 k-points, spin-polarised): 46 s on 16 vCPUs (AMD EPYC).", "Together these used 41 vCPU-minutes."]}}